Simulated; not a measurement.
{"formula": "Mg(OH)2", "space_group": "P-3m1", "property": "relaxed structure and ground state", "method": {"name": "r²SCAN", "program": "ABINIT 10.8.3", "in_general": "The crystal is relaxed with density functional theory in ABINIT, a plane-wave PAW code, using r²SCAN, a meta-GGA functional, with spin. DFT starts from a learned potential's guess (PET-MAD or PET-OMat) where that lies near the starting structure, and from the starting structure too where the guess goes far. A few collinear magnetic orders are tried wherever a moment survives, and the relaxation keeps the starting symmetry unless such an order lowers it. All this is at 0 K, for perfectly ordered crystals, without zero-point energy, spin–orbit coupling, a Hubbard U or long-range dispersion forces. ABINIT's PAW files are the JTH set, which was made with PBE.", "caveats": ["With this program's PAW files, the formation energies of some oxides, nitrides and fluorides lay 0.04 to 0.07 eV per atom from another program's in tests."]}, "values": {"volume_Å3_per_atom": 8.03, "density_g_per_cm3": 2.41, "formation_energy_eV_per_atom": -1.86, "band_gap_eV": 5.18, "least_direct_gap_eV": 5.18, "magnetic_order": "none"}, "structure": {"cell": {"a": 3.149, "c": 4.678}, "sites": [["Mg", "1a", 0, 0, 0], ["O", "2d", "1/3", "2/3", 0.222], ["H", "2d", "1/3", "2/3", 0.4277]], "relaxed_in": "r²SCAN", "starting_structure": "a measured one from the Crystallography Open Database", "before_relaxation": {"space_group": "P-3m1", "cell": {"a": 3.142, "c": 4.766}, "sites": [["Mg", "1a", 0, 0, 0], ["O", "2d", "1/3", "2/3", 0.2216], ["H", "2d", "1/3", "2/3", 0.4303]]}}, "measured": ["Measured at an unlisted temperature: a = 3.142 Å and c = 4.766 Å (Neues Jahrbuch für Mineralogie. Monatshefte, page 137, 1967; COD 1000054). The relaxed volume is 1.4% smaller. In the measured cell, the relaxed fractional coordinates put every atom within 0.02 Å of its measured place."], "notes_on_the_results": {"notes": ["Relaxed Mg(OH)₂: space group P-3m1, 5 atoms in the primitive cell, 8.03 Å³ per atom, 2.41 g/cm³", "Neighbours: Mg has 6 O at 2.09 Å [MgO₆ octahedron, angles 82 to 98°]. O has 1 H at 0.96 Å and 3 Mg at 2.09 Å. H has 1 O at 0.96 Å, and faces 3 O at 2.45 Å (O–H···O 132°). The shortest Mg–Mg distance is 3.15 Å.", "The strongest bonds, judged by their lengths, form layers, and the shortest contact between those is H–H at 1.94 Å. Between atoms other than H it is O–O at 3.17 Å.", "Formation energy: −1.860 eV per atom, from hcp Mg (space group P6_3/mmc), O₂ molecules and H₂ molecules.", "Magnetism: no moments survive from a start with parallel spins.", "Band gap (r²SCAN): 5.18 eV, direct, at Γ."]}, "run_times": {"this_calculation": ["ABINIT, r²SCAN single point (5 atoms, 144 k-points, spin-polarised, light settings): 29 s on 16 vCPUs (AMD EPYC).", "The learned potential PET-OMat, finite-difference Hessian to precondition DFT's relaxation, 2 runs (5 atoms): 9 s each on 4 vCPUs (AMD EPYC).", "ABINIT, r²SCAN relaxation, 2 runs (5 atoms, 3 steps): 68 s (144 k-points) and 94 s (700 k-points) on 16 vCPUs (AMD EPYC).", "ABINIT, r²SCAN single point with band energies (5 atoms, 245 k-points, bands at 196 k-points): 34 s on 16 vCPUs (AMD EPYC).", "Together these used 61 vCPU-minutes."]}}